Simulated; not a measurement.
{"formula": "Ta4C3N", "space_group": "Pm-3m", "property": "vacancy", "of": {"defect": "N vacancy", "charge": 0}, "method": {"name": "r²SCAN supercell, relaxed in a fixed cell", "program": "dft", "known_error": "In 25 pure metals the vacancy's energy was 0.3 eV from the measured one on average and up to 1.1 eV off; no alloy or metallic compound was checked, and of magnetic compounds only two oxides, whose O vacancies were 0.3 and 0.9 eV too high."}, "notes": ["It is in a supercell of 72 atoms that repeats every 9.9 Å.", "In the compound the chemical potential of N is at most its element's, and wherever it is lower, the vacancy costs less by as much.", "The values leave out spin–orbit coupling."], "structure": {"cell": {"a": 4.445}, "sites": [["Ta", "1a", 0, 0, 0], ["Ta", "3c", 0, 0.5, 0.5], ["C", "3d", 0.5, 0, 0], ["N", "1b", 0.5, 0.5, 0.5]], "relaxed_in": "r²SCAN", "starting_structure": "an ordered model of a disordered alloy, made by putting other elements into a structure from the Materials Project or the Crystallography Open Database and relaxing it with the learned potential PET-OMat"}, "values": {"formation_energy_with_its_atom_put_in_its_element_eV": 1.6, "the_same_with_no_atom_moved_eV": 1.98, "element_as": "N₂ molecules", "change_of_net_moment_muB": 0.0}, "ground_state": {"method": "r²SCAN", "program": "dft", "energy_above_hull_meV_per_atom": 81, "magnetic_order": "none"}, "notes_on_the_results": {"notes": ["Relaxing moves the nearest atoms: 6 Ta by 0.12 Å inwards on average.", "The final run's finer k-points raised the vacancy's energy by 0.08 eV, which is included. A learned potential (PET-OMat) gave DFT its first guess, and found no other low minimum by pushing the atoms around this vacancy."]}, "run_times": {"this_property": ["The learned potential PET-OMat, relaxations of a supercell with a vacancy (71 atoms, 1 defect position): 53 s on 16 vCPUs (AMD EPYC).", "r²SCAN relaxation in a fixed cell, 2 runs (3×3×3 k-mesh): 26 s (72 atoms, 6 steps) and 29 s (71 atoms, 7 steps) on 16 vCPUs (AMD EPYC).", "r²SCAN single point, 4 runs (71 atoms): from 15 s (3×3×3 k-mesh) to 52 s (162 k-points) on 16 vCPUs (AMD EPYC), summing to 2.0 min.", "r²SCAN single point, 2 runs (8 atoms): 9 s (1,458 k-points) and 16 s (243 k-points) on 4 vCPUs (AMD EPYC).", "Together these used 63 vCPU-minutes.", "Its runs, timed or not, include those on the perfect crystal, but not any shared ones behind its element's energy."]}}